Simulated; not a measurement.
{"formula": "ZnCr2F12", "space_group": "P-1", "property": "one free layer's structure and bands, and the energy to peel it off the crystal", "method": {"name": "r²SCAN+U+rVV10 (U = 1 eV on Cr), with HSE06 for the gap that is marked so", "program": "dft", "known_error": "Layers with moments or a Hubbard U are all but untested against measurement, and in our tests of r²SCAN+rVV10 on others its exfoliation energies lay within the wide scatter of measurements for three crystals and 35% under the one measurement for a fourth, the gaps of 11 monolayers were on average a fifth narrower than tunnelling spectra give on a substrate (which itself narrows them), and the ionisation energies of three dichalcogenides were within 0.15 eV of the usual values on a substrate, so that with the narrow gaps their affinities came out 0.4 to 0.6 eV too large, while wide-gap BN's ionisation energy was 1.5 eV too small. Those tests were all without HSE06."}, "notes": ["Here k is in the reciprocal vectors of the layer's cell.", "The layer's gap and levels depend on the Hubbard U, and on the program: in our tests on three such layers, two programs' gaps differed by 0.03 to 0.5 eV.", "The layer's values leave out spin–orbit coupling.", "The free layer keeps the order of spins that it has within the crystal, and no other was tried.", "The shortest contact between the crystal's layers is F–F.", "The layer was relaxed with about 14 Å of vacuum between its images, keeping its symmetry, and wasn't tested for distortions or unstable vibrations. Its cell is converged to about 0.3% by its stress, with any steps made between relaxations in fixed cells.", "The space group and the ground state are the bulk crystal's, as are the sizes of the errors in the later notes, though their warnings about the method hold for the layer too.", "The remaining notes are on the crystal's structure and ground state.", "In our tests on five chlorides and bromides, the gap in r²SCAN with a U was up to 1.5 eV too narrow. We have tested no fluoride, whose gap may be several eV too narrow.", "r²SCAN+U+rVV10 can choose the wrong magnetic order, or give one to a crystal that really has none."], "caution": "Some of these results are doubtful; see the notes after them.", "values": {"exfoliation_energy_meV_per_Å2": 16.9, "exfoliation_energy_meV_per_atom": 25, "layer_band_gap_eV": 0.94, "layer_gap_is_direct": null, "layer_least_direct_gap_within_one_spin_eV": 0.95, "layer_least_direct_gap_at": "a point near k = (0.49, −0.31)", "layer_band_gap_hse06_eV": 2.89, "layer_ionisation_energy_eV": 9.37, "layer_electron_affinity_eV": 8.43, "layer_magnetic_order": "ferromagnetic", "layer_net_moment_μB_per_formula_unit": 2.0, "layer_thickness_between_outermost_nuclei_Å": 7.06, "layer_strain_when_freed_percent": {"least": -0.4, "greatest": 0.0}, "layer_spacing_in_the_crystal_Å": 7.97, "shortest_contact_between_layers_Å": 2.72}, "structure": {"free_layer": {"layer_group_in_its_standard_setting": "p-1", "cell": {"a": 4.789, "b": 5.141, "gamma": 116.57}, "columns": ["element", "x", "y", "height_Å", "moment_within_its_sphere_μB"], "atoms": [["Zn", 0.0, 0.0, 0.0, 0.0], ["Cr", 0.3318, 0.6326, -2.121, 0.84], ["Cr", 0.6682, 0.3674, 2.121, 0.84], ["F", 0.1074, 0.5062, -3.531, 0.02], ["F", 0.5988, 0.9321, -2.926, -0.03], ["F", 0.5054, 0.4094, -2.308, -0.03], ["F", 0.1172, 0.8362, -1.632, -0.01], ["F", 0.0367, 0.3435, -1.089, -0.01], ["F", 0.5568, 0.7759, -0.546, 0.0], ["F", 0.4432, 0.2241, 0.546, 0.0], ["F", 0.9633, 0.6565, 1.089, -0.01], ["F", 0.8828, 0.1638, 1.632, -0.01], ["F", 0.4946, 0.5906, 2.308, -0.03], ["F", 0.4012, 0.0679, 2.926, -0.03], ["F", 0.8926, 0.4938, 3.531, 0.02]], "relaxed_in": "r²SCAN+U+rVV10 (U = 1 eV on Cr)"}, "bulk_crystal": {"cell": {"a": 4.799, "b": 5.157, "c": 8.349, "alpha": 105.43, "beta": 90.03, "gamma": 116.75}, "sites": [["Zn", "1a", 0, 0, 0], ["Cr", "2i", 0.2628, 0.4891, 0.7353], ["F", "2i", -0.0009, 0.2662, 0.8629], ["F", "2i", 0.0079, 0.7306, 0.4424], ["F", "2i", 0.0645, 0.7238, 0.7968], ["F", "2i", 0.4311, 0.2562, 0.7114], ["F", "2i", 0.4618, 0.2611, 0.0669], ["F", "2i", 0.5042, 0.7361, 0.6349]], "relaxed_in": "r²SCAN+U+rVV10 (U = 1 eV on Cr)", "starting_structure": "a calculated one from the Materials Project"}}, "ground_state": {"method": "r²SCAN+U+rVV10", "program": "dft", "energy_above_hull_meV_per_atom": 0, "magnetic_order": "ferromagnetic", "kind_of_order_is_decided_in_this_method": false}, "notes_on_the_results": {"notes": ["The layer's gap comes out indirect, with its valence top at a point near k = (0.55, −0.29) and its conduction bottom at a point near k = (0.45, −0.37), but by under 0.1 eV, too little for the method to settle.", "In HSE06, by the DFT code, at the same positions and without spin–orbit coupling, the layer's gap is 2.89 eV. The crystal's gap in HSE06 is 2.75 eV.", "Its electrons with a Hubbard U keep the orbitals that they fill in the crystal.", "The remaining notes are on the crystal's structure and ground state.", "The magnetic order is undecided, since the lowest states are too close to rank with confidence."]}, "run_times": {"this_property": ["r²SCAN+U+rVV10 single point, 8 runs (15 atoms, spin-polarised): from 21 s (210 k-points) to 37 s (42 k-points, cell with vacuum) on 16 vCPUs (AMD EPYC), summing to 3.3 min.", "r²SCAN+U+rVV10 relaxation in a fixed cell, 5 runs (15 atoms, 42 k-points, spin-polarised, cell with vacuum): from 32 s (4 steps) to 63 s (6 steps) on 16 vCPUs (AMD EPYC), summing to 3.5 min.", "r²SCAN+U+rVV10 single point with band energies, 2 runs (15 atoms, 42 k-points, spin-polarised, cell with vacuum): 47 s (bands at 51 k-points) and 83 s (bands at 153 k-points) on 16 vCPUs (AMD EPYC).", "HSE06 single point with band energies, 2 runs (15 atoms, spin-polarised): 63 s (60 k-points, bands at 4 k-points) and 76 s (20 k-points, bands at 5 k-points, cell with vacuum) on 16 vCPUs (AMD EPYC).", "Together these used 3.0 vCPU-hours."]}}